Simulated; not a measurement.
{"material": "amorphous In₇₀Mg₂₀Sn₁₀ oxide", "nominal_atomic_percent": {"In": 28.57, "Mg": 8.16, "O": 59.18, "Sn": 4.08}, "how_its_cells_were_made": "The learned potential PET-MAD-S 1.6 cooled 6 melts of about 98 atoms (starting temperature 3400 to 3700 K) at 74 to 240 K/ps, with its pressure corrected to DFT's, to 45% of their starting temperature, and then to 300 K in a few ps. VASP, in r²SCAN+rVV10 without spin, then relaxed each glass's atoms and volume at 0 K. Springs kept the hot anions from pairing. So fast a quench leaves more disorder than a real glass has, and the composition may really crystallise or unmix.", "cell": "Number 2 of 6. One cell's values scatter about the glass's.", "atoms_in_the_cell": {"In": 28, "Mg": 8, "O": 58, "Sn": 4}, "structure": {"method": "A learned potential's quench, last relaxed in r²SCAN+rVV10 by our DFT code.", "cubic_cell_side_angstrom": 10.815, "positions_angstrom": {"In": [[10.08, 1.86, 6.12], [4.43, 3.52, 4.26], [4.85, 6.1, 6.49], [7.11, 5.41, 9.37], [7.25, 0.89, 4.69], [1.8, 9.67, 5.24], [1.11, 0.41, 8.5], [5.57, 6.28, 2.37], [1.07, 10.66, 1.02], [3.51, 5.86, 9.89], [8.97, 6.07, 7.01], [0.52, 4.71, 4.3], [4.21, 1.25, 6.72], [0.52, 6.68, 1.56], [8.08, 4.39, 3.35], [7.31, 0.67, 8.63], [1.9, 1.87, 3.83], [6.15, 8.55, 10.3], [7.99, 0.6, 1.08], [5.97, 3.28, 0.73], [6.66, 3.25, 6.72], [3.93, 9.27, 8.07], [9.35, 8.67, 9.61], [10.16, 2.89, 1.65], [9.43, 2.9, 9.19], [2.2, 3.83, 7.18], [4.9, 0.41, 2.24], [5.03, 8.88, 4.97]], "Mg": [[4.44, 0.96, 10.03], [2.88, 6.54, 3.91], [10.05, 10.52, 3.42], [1.62, 8.26, 9.96], [10.58, 5.7, 9.77], [9.64, 9.64, 6.44], [8.32, 7.88, 1.6], [7.08, 8.72, 7.19]], "O": [[5.7, 8.21, 1.45], [7.67, 6.39, 2.74], [5.58, 1.99, 5.3], [3.97, 2.68, 0.26], [5.79, 4.21, 2.74], [9.35, 5.52, 4.99], [10.55, 7.14, 8.24], [2.59, 4.03, 9.22], [0.31, 9.75, 9.93], [3.23, 0.48, 8.5], [10.05, 0.69, 1.76], [3.84, 1.83, 3.21], [0.13, 8.32, 5.68], [3.1, 6.14, 7.79], [3.46, 6.65, 2.02], [3.5, 10.51, 0.75], [0.05, 2.68, 4.38], [7.45, 7.46, 9.04], [0.85, 5.25, 6.4], [4.98, 6.76, 4.44], [3.83, 8.06, 10.12], [3.67, 10.17, 6.03], [9.68, 7.05, 0.29], [0.02, 3.79, 10.61], [5.69, 10.1, 9.04], [5.67, 1.9, 8.13], [8.8, 1.1, 10.02], [1.33, 1.28, 10.38], [2.63, 4.59, 4.09], [8.08, 2.8, 1.87], [0.47, 0.0, 6.59], [8.38, 2.11, 7.41], [1.57, 8.61, 1.22], [6.5, 10.08, 5.82], [0.35, 2.49, 7.86], [1.52, 6.31, 10.52], [8.42, 7.86, 5.98], [2.69, 7.7, 5.48], [6.89, 0.08, 2.85], [6.01, 1.12, 0.49], [0.77, 6.78, 3.59], [7.98, 9.35, 0.31], [1.41, 2.69, 1.91], [9.19, 0.22, 5.05], [7.34, 3.52, 10.01], [9.48, 8.7, 2.95], [9.15, 4.93, 8.68], [2.55, 2.22, 5.89], [5.42, 5.51, 10.74], [5.28, 8.01, 7.06], [4.48, 4.11, 6.34], [4.0, 9.47, 3.24], [8.52, 9.82, 8.02], [10.16, 4.82, 2.48], [1.95, 8.74, 8.06], [6.84, 5.32, 7.2], [7.97, 3.04, 4.95], [1.21, 10.69, 3.52]], "Sn": [[3.62, 8.57, 1.42], [9.66, 7.4, 4.37], [1.42, 7.13, 6.98], [2.03, 3.04, 0.03]]}}, "density": {"method": "The volume that VASP's r²SCAN+rVV10 gave after the learned potential's quench.", "known_error": "It was 4% from the measured density (root mean square) in 45 oxide glasses and dense films.", "g_per_cm3": 6.32}, "thermal_conductivity": {"method": "Calculated by the harmonic theory of Allen and Feldman, in r²SCAN+rVV10 without spin, by our plane-wave PAW DFT code. That relaxed the cell's atoms again at its volume, to 0.003 eV/Å, and found its force constants by perturbation theory, at 500 eV and Γ. They were interpolated to 4×4×4 wavevectors, with the long-ranged forces of the Born charges. A mode's diffusivity sums its couplings to the others by the heat flux, and we gave that sum's delta function a Gaussian's standard deviation of 1.1 meV, which is four spacings of the lower half of the modes. The modes have Bose–Einstein statistics, and the structure is frozen at every temperature. Anharmonicity, the long free paths of sound waves, any electrons' heat and a film's interfaces are left out.", "known_error": "It usually reads low, and it failed its check on films. For about 55 bulk oxide glasses at room temperature, it gave a median 0.8 of the measured value, and 0.65 to 1.1 for eight in ten. About a quarter of those were measured as diffusivities, which we multiplied by our own heat capacities. For 19 oxide and nitride films the median was 0.8 too, but that range was 0.5 to 1.6, and it predicted the changes between one laboratory's films no better than assuming none. In–Zn and In–Ga–Zn oxides read 0.45 to 0.75, and no oxide of Hf or Zr could be checked. Other temperatures are nearly unchecked, and the cold values can be much lower still, as Si₃N₄'s was at 100 K.", "cautions": ["Some of these results are doubtful; see the notes after them."], "at_300_k_w_per_m_k": 0.795, "along_x_y_and_z_at_300_k_w_per_m_k": [0.789, 0.807, 0.787], "by_temperature_w_per_m_k": {"100 K": 0.434, "150 K": 0.576, "200 K": 0.677, "250 K": 0.746, "300 K": 0.795, "400 K": 0.852, "500 K": 0.883, "600 K": 0.902}, "notes_on_the_results": {"cautions": ["In this cell, some interpolated modes away from Γ are imaginary, and are left out."]}}, "dielectric_response": {"method": "Perturbation theory in r²SCAN+rVV10 by our DFT code, on a shifted 2×2×2 mesh, with the ions' part from the harmonic modes at Γ. One soft mode can dominate that part in a cell.", "known_error": "These weren't themselves checked against measurements. In 356 oxide cells both constants were a median 2% above those of a method in VASP, whose static constant erred by about 25% against measured oxides. That one was 1.6 to 1.8 times too high for five of nine films with much La or Zr, and only 0.4 to 0.6 of the four highest measured constants, those of Nb₂O₅, SrTa₂O₆, LaLuO₃ and a bismuth borate.", "electronic_dielectric_constant": 4.31, "static_dielectric_constant": 18.8, "mean_born_charges_e": {"In": 3.24, "Mg": 2.06, "O": -2.11, "Sn": 3.83}}, "notes_on_the_results": {"remarks": ["3 of the 6 melts showed Bragg peaks at first, and ended amorphous only when cooled again, faster."]}, "run_times": ["r²SCAN+rVV10 relaxation, perturbation theory with a field and Allen–Feldman sums in our DFT code (98 atoms): 447 s on 16 vCPUs (AMD EPYC)."]}